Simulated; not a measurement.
{"formula": "Hf2GaAl", "space_group": "P2_1/m", "property": "plasma frequency and Fermi velocity", "method": {"name": "r²SCAN", "program": "The DFT code and BoltzTraP2 26.3.1", "known_error": "In our tests on 28 metals, its plasma frequencies missed the measured ones by 13% in the median and were mostly too high, most of all in the magnets Fe and FeSn, at 1.7 and 2.6 times the measured."}, "notes": ["BoltzTraP2 interpolated the bands from 1020 irreducible k-points. The sums over the Fermi surface are at 300 K, without spin–orbit coupling. The plasma frequency is Drude's, unscreened. All electrons are taken to have one mean free path λ, which isn't calculated. Correlations that make electrons heavier are left out."], "values": {"plasma_frequency_eV": 4.8, "rms_fermi_velocity_1e5_m_per_s": 5.66, "resistivity_times_mean_free_path_1e-16_ohm_m2": 12.7, "lowest_plasma_frequency_eV": 3.67, "highest_plasma_frequency_eV": 6.25, "resistivity_times_mean_free_path_along_best_axis_1e-16_ohm_m2": 7.82, "resistivity_times_mean_free_path_along_worst_axis_1e-16_ohm_m2": 20.9}, "structure": {"cell": {"a": 5.597, "b": 4.149, "c": 6.671, "beta": 107.28}, "sites": [["Hf", "2e", 0.1771, 0.25, 0.4186], ["Hf", "2e", 0.1773, 0.25, 0.9204], ["Ga", "2e", 0.6441, 0.25, 0.7866], ["Al", "2e", 0.6433, 0.25, 0.2849]], "relaxed_in": "r²SCAN", "starting_structure": "a calculated one from the Alexandria database"}, "ground_state": {"method": "r²SCAN", "program": "dft", "energy_above_hull_meV_per_atom": 39, "magnetic_order": "none"}, "notes_on_the_results": {"notes": ["The plasma frequency is 6.25 eV at 4° from c, 4.08 along b and 3.67 at 4° from the normal to the bc plane, with a root mean square of 4.80. On their own k-mesh, these sums have 0.51 states per eV and atom at the Fermi level.", "The resistivity times λ is 7.82 × 10⁻¹⁶ Ω m² at 4° from c, 16.7 along b and 20.9 at 4° from the normal to the bc plane, with a harmonic mean of 12.7."]}, "run_times": {"this_property": ["r²SCAN single point with band energies, 5 runs (8 atoms, 294 k-points): from 8 s (bands at 144 k-points) to 20 s (bands at 1,020 k-points) on 16 vCPUs (AMD EPYC), summing to 62 s.", "BoltzTraP2, band interpolation and Boltzmann transport, 3 runs (8 atoms, 5 bands): from 6 s (144 irreducible k-points) to 6 s (1,020 irreducible k-points) on 4 vCPUs (AMD EPYC), summing to 18 s.", "Together these used 18 vCPU-minutes."]}}